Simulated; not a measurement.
{"formula": "Tl3Cr2ZrSe6", "space_group": "C2/m", "property": "Bader charges", "method": {"name": "r²SCAN+rVV10, with Bader's analysis of the density", "program": "our DFT code", "known_error": "In our tests on over 100 crystals, our DFT code's and VASP's mean charges of an element differed by 0.01 e in the median, and by about 0.3 e at most, in perchlorates, where our DFT code's match a calculation with all the electrons."}, "notes": ["A Bader charge is not an oxidation state: in a salt it's usually smaller, and in an alloy it also counts how the atoms share the space.", "Our own script averages the atoms' charges, and gives any maximum of the density on a bond between two like atoms of a non-metal or metalloid to those atoms.", "Electrons between the atoms, as in an electride, count as an atom's unless the density has a maximum there.", "The values leave out spin–orbit coupling.", "The remaining notes are on the crystal's structure and ground state.", "Without a U, r²SCAN+rVV10 can turn an insulating sulfide or selenide with moments into a metal, as r²SCAN did GaV₄S₈ in our tests, though most such metals had no gap in HSE06 either.", "r²SCAN+rVV10 can give a metal moments that are too large, or that the real one lacks, and can choose the wrong order."], "values": {"mean_charges_e": {"Tl": 0.48, "Cr": 1.23, "Zr": 2.05, "Se": -0.99}, "mean_basin_volumes_Å3": {"Tl": 29.2, "Cr": 11.1, "Zr": 13.4, "Se": 28.1}}, "structure": {"cell": {"a": 6.508, "b": 11.274, "c": 8.247, "beta": 105.31}, "sites": [["Tl", "2a", 0, 0, 0], ["Tl", "4g", 0, 0.3355, 0], ["Cr", "4h", 0, 0.1664, 0.5], ["Zr", "2d", 0, 0.5, 0.5], ["Se", "4i", 0.2146, 0, 0.6833], ["Se", "8j", 0.235, 0.3263, 0.6847]], "relaxed_in": "r²SCAN+rVV10", "starting_structure": "a calculated one from the Alexandria database"}, "ground_state": {"method": "r²SCAN+rVV10", "program": "our DFT code", "energy_above_hull_meV_per_atom": 18, "magnetic_order": "ferromagnetic"}, "run_times": {"this_property": ["Our DFT code, r²SCAN+rVV10 single point with Bader charges (12 atoms, 384 k-points, spin-polarised): 96 s on 16 vCPUs (AMD EPYC)."]}}